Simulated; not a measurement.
{"material": "amorphous B₀.₆Ta₀.₄O₁.₉ on monolayer MoSe₂", "family": "amorphous insulators on monolayer channels", "design": {"channel": "MoSe2", "host": "B", "guest": "Ta", "share": 0.4, "nitrogen": 0}, "what": "one periodic stack of amorphous B₀.₆Ta₀.₄O₁.₉ and monolayer MoSe₂, with two interfaces", "formula": "Mo12Ta18B28H8O91Se24", "method": "A stack is periodic, with one perfect trigonal prismatic sheet of 12 formula units between the two faces of a film of the insulator. The film was melted and quenched alone by the learned potential PET-MAD, with every mass set to 25 u, and four hydrogens on each face, which extra anions balance (two H₂O in an oxide). Restraints kept it within 21 Å, the anions apart, and each hydrogen on an anion near its face. That potential, with D3's dispersion, laid the sheet on the film and set the stack's height. Then r²SCAN+rVV10 relaxed its atoms for up to about eight steps at Γ, and r²SCAN at one other k-point lined up the sheet and the film's middle by the potentials at their atoms. The insulator's edges are medians over 6 cells of the glass alone, which PET-MAD quenched and r²SCAN relaxed. They are from PBE0 with 1/ε∞ of exact exchange, in one snapshot of PET-MAD's zero-point and 300 K vibrations. The sheet is cut from the 2H crystal, as r²SCAN+rVV10 relaxes that. Its edges are the free sheet's in HSE06, each moved as spin–orbit coupling moves r²SCAN's. The code is our DFT code, but for the crystal, the spin–orbit shifts and the glass's ε∞, which are VASP's.", "check_against_measurements": {"summary": "This method failed its check, against 20 barriers for holes by photoemission on MoS₂ and WS₂ of one or more layers. A change of insulator was 1.31 eV off (root mean square), where 0.5 was allowed and predicting no change gives 1.28. The values were 1.0 eV off, and the worst, one each of TiO₂ and ZnO, 2.5 eV. Three changes of channel on silica were 0.95 eV off, against 0.57. Six conduction edges by internal photoemission were from 0.4 eV too low to 1.4 eV too high. These figures are from before hydrogen was tethered to the anions in the melt. The channel's gap, which the barrier for electrons subtracts, is unchecked, as are the density, the permittivity and the bonds.", "properties": {}}, "caveats": ["The barriers rest on the dipoles of the film's faces, which the potential and the assumed amount of hydrogen set, and the standard errors leave that out. The potential feels no long-range field, and nothing keeps a film unpolarised. So a stack's barriers are for the film's middle, between faces whose own can differ by 2 eV. An insulator that is grown on a sheet may meet it quite differently, and its screening of the sheet's gap isn't included.", "A stack has a gap if r²SCAN gives it over 0.3 eV at its one k-point. The others are averaged in, and the mean is unsound if they are the majority.", "By our own rule, a cell is partly crystallised if its cations' strongest Bragg peak is over half a perfect crystal's. Glassy ones have 0.15 to 0.4 of it, and some lie between.", "The hybrid's gaps of these glasses can miss those of real films by about 2 eV either way. Silica's is 9.9 eV against a measured 8.9 (Afanas'ev and Stesmans, 2000).", "The quick quench leaves defects in some films, such as molecules of water, or silicon with under four anions."], "this_stack": {"electron_barrier_ev": 1.384, "hole_barrier_ev": 3.584, "r2scan_gap_at_one_k_point_ev": 2.006}, "mean_of_all_stacks": {"electron_barrier_ev": 1.151, "hole_barrier_ev": 3.82, "percent_with_a_gap": 100.0}, "partly_crystallised": false, "strongest_bragg_peak_of_the_cations": 0.201, "closest_pair_across_without_hydrogen": {"atoms": "Se–O", "angstrom": 3.16}, "hydrogens_on_no_anion": 0, "quench_ps": 14.7, "structure_from_learned_potential": {"lattice_angstrom": [[11.46, 0.0, 0.0], [-5.73, 9.924, 0.0], [0.0, 0.0, 27.063]], "sites_fractional": [["Mo", 0.1697, 0.6834, 0.0599], ["Se", 0.8343, 0.3481, 0.9998], ["Se", 0.8363, 0.3488, 0.1221], ["Mo", 0.3361, 0.0151, 0.0606], ["Se", 0.0013, 0.6832, 0.9998], ["Se", 0.003, 0.6823, 0.1216], ["Mo", 0.1688, 0.1824, 0.0604], ["Se", 0.8352, 0.8484, 0.9994], ["Se", 0.8349, 0.8488, 0.1217], ["Mo", 0.3362, 0.5157, 0.0601], ["Se", 0.0015, 0.1817, 0.9992], ["Se", 0.0019, 0.1822, 0.1215], ["Mo", 0.5022, 0.8482, 0.0608], ["Se", 0.1686, 0.5153, 0.999], ["Se", 0.169, 0.5165, 0.1204], ["Mo", 0.5019, 0.3487, 0.0602], ["Se", 0.1693, 0.0154, 0.9995], ["Se", 0.1693, 0.0164, 0.1218], ["Mo", 0.6684, 0.682, 0.0606], ["Se", 0.3354, 0.3484, 0.9988], ["Se", 0.3351, 0.3491, 0.1213], ["Mo", 0.8349, 0.015, 0.0605], ["Se", 0.5029, 0.6825, 0.9991], ["Se", 0.5015, 0.6812, 0.1217], ["Mo", 0.6689, 0.1818, 0.0611], ["Se", 0.3371, 0.8496, 0.9991], ["Se", 0.3353, 0.8483, 0.1218], ["Mo", 0.8353, 0.515, 0.0607], ["Se", 0.5027, 0.1816, 0.9996], ["Se", 0.5019, 0.1827, 0.1214], ["Mo", 0.0021, 0.8495, 0.0608], ["Se", 0.6692, 0.5153, 0.9994], ["Se", 0.6681, 0.5148, 0.1215], ["Mo", 0.0016, 0.3483, 0.0604], ["Se", 0.6683, 0.0154, 0.0002], ["Se", 0.6688, 0.0148, 0.1219], ["B", 0.8899, 0.6042, 0.4875], ["Ta", 0.1241, 0.8615, 0.443], ["Ta", 0.7255, 0.5944, 0.7642], ["O", 0.912, 0.6812, 0.7414], ["O", 0.4756, 0.7596, 0.7911], ["B", 0.2183, 0.4774, 0.2301], ["O", 0.8743, 0.1471, 0.4296], ["O", 0.5117, 0.8777, 0.4625], ["O", 0.8483, 0.3552, 0.7202], ["Ta", 0.3776, 0.3266, 0.5979], ["O", 0.9455, 0.1329, 0.3332], ["O", 0.6758, 0.88, 0.7472], ["O", 0.8676, 0.3136, 0.8758], ["O", 0.6682, 0.9829, 0.8817], ["O", 0.9331, 0.5727, 0.3336], ["B", 0.7529, 0.2483, 0.7445], ["O", 0.0038, 0.942, 0.5812], ["O", 0.4419, 0.7259, 0.5453], ["O", 0.2741, 0.6727, 0.6177], ["O", 0.8515, 0.479, 0.5064], ["O", 0.665, 0.1283, 0.6335], ["O", 0.1767, 0.3092, 0.8306], ["O", 0.5734, 0.4371, 0.4657], ["O", 0.6144, 0.1965, 0.7438], ["O", 0.6482, 0.3167, 0.4164], ["O", 0.1985, 0.5635, 0.4914], ["O", 0.2323, 0.9825, 0.5658], ["Ta", 0.7669, 0.1472, 0.8434], ["O", 0.0909, 0.84, 0.3091], ["B", 0.8568, 0.1583, 0.4785], ["O", 0.7962, 0.1796, 0.7751], ["O", 0.1259, 0.8255, 0.7776], ["O", 0.2452, 0.569, 0.7131], ["Ta", 0.0039, 0.4609, 0.4862], ["B", 0.3296, 0.9475, 0.2831], ["O", 0.3713, 0.868, 0.2759], ["O", 0.4253, 0.8038, 0.3651], ["B", 0.9209, 0.7745, 0.8567], ["O", 0.2632, 0.2383, 0.5404], ["O", 0.2859, 0.3803, 0.4722], ["Ta", 0.6112, 0.888, 0.5273], ["Ta", 0.4123, 0.9092, 0.419], ["O", 0.5953, 0.1367, 0.8295], ["B", 0.3338, 0.9475, 0.6824], ["O", 0.4902, 0.6358, 0.6704], ["O", 0.2415, 0.9873, 0.6948], ["B", 0.5774, 0.322, 0.4571], ["O", 0.8345, 0.6733, 0.8351], ["O", 0.9712, 0.8279, 0.4043], ["O", 0.2911, 0.6002, 0.2455], ["Ta", 0.3764, 0.6887, 0.3102], ["B", 0.201, 0.4359, 0.8383], ["B", 0.5961, 0.7721, 0.7766], ["O", 0.1516, 0.3617, 0.2143], ["Ta", 0.0487, 0.1613, 0.7895], ["O", 0.8734, 0.9021, 0.3429], ["O", 0.0957, 0.0562, 0.3117], ["O", 0.1079, 0.4603, 0.8613], ["B", 0.1697, 0.1637, 0.6814], ["B", 0.7925, 0.196, 0.6164], ["O", 0.3995, 0.089, 0.7837], ["B", 0.2564, 0.2603, 0.4917], ["O", 0.2227, 0.0241, 0.3951], ["O", 0.9135, 0.0137, 0.7499], ["O", 0.536, 0.8896, 0.653], ["Ta", 0.9354, 0.2678, 0.3729], ["B", 0.1503, 0.9765, 0.3082], ["B", 0.6417, 0.2089, 0.3917], ["O", 0.1837, 0.1539, 0.733], ["O", 0.286, 0.2497, 0.6558], ["O", 0.6324, 0.6824, 0.7918], ["B", 0.2594, 0.1467, 0.4131], ["B", 0.5401, 0.1447, 0.7858], ["O", 0.1274, 0.0529, 0.8145], ["O", 0.3339, 0.5286, 0.3407], ["O", 0.8762, 0.1421, 0.6147], ["O", 0.8084, 0.6549, 0.4821], ["Ta", 0.2223, 0.0119, 0.7633], ["Ta", 0.8898, 0.9851, 0.6193], ["O", 0.5093, 0.2094, 0.4861], ["O", 0.9788, 0.5386, 0.9006], ["O", 0.7484, 0.2268, 0.3643], ["Ta", 0.411, 0.0752, 0.5354], ["O", 0.4612, 0.2265, 0.5811], ["O", 0.3162, 0.5417, 0.8204], ["Ta", 0.3096, 0.4171, 0.401], ["O", 0.3176, 0.9549, 0.4753], ["O", 0.7564, 0.0552, 0.5039], ["B", 0.03, 0.6984, 0.7591], ["Ta", 0.3777, 0.7147, 0.6741], ["O", 0.4028, 0.7282, 0.8748], ["O", 0.308, 0.4536, 0.5798], ["B", 0.5493, 0.0126, 0.6461], ["B", 0.9719, 0.0313, 0.3297], ["O", 0.8051, 0.89, 0.6775], ["O", 0.0553, 0.5939, 0.7601], ["B", 0.5571, 0.5652, 0.6655], ["O", 0.1618, 0.6425, 0.3234], ["O", 0.6606, 0.433, 0.7875], ["B", 0.1033, 0.9452, 0.5511], ["O", 0.0523, 0.1009, 0.6587], ["O", 0.4389, 0.0302, 0.653], ["Ta", 0.272, 0.5816, 0.5571], ["O", 0.9154, 0.1119, 0.8396], ["O", 0.3321, 0.2676, 0.3869], ["O", 0.1259, 0.3391, 0.3932], ["O", 0.3186, 0.8327, 0.7033], ["B", 0.7999, 0.9282, 0.7255], ["O", 0.7274, 0.8938, 0.5795], ["O", 0.0401, 0.4441, 0.6509], ["O", 0.6487, 0.7624, 0.4917], ["B", 0.9868, 0.4357, 0.8785], ["O", 0.7351, 0.7152, 0.3921], ["B", 0.8616, 0.8165, 0.3807], ["O", 0.2225, 0.1511, 0.4611], ["O", 0.2192, 0.7918, 0.407], ["O", 0.9416, 0.2783, 0.5025], ["B", 0.9799, 0.4189, 0.6053], ["O", 0.0006, 0.4075, 0.3213], ["O", 0.0579, 0.3077, 0.7478], ["O", 0.0088, 0.8796, 0.88], ["O", 0.5242, 0.0837, 0.3934], ["O", 0.5107, 0.9939, 0.5489], ["O", 0.4724, 0.5757, 0.4217], ["O", 0.846, 0.3268, 0.601], ["O", 0.0589, 0.4884, 0.5659], ["O", 0.9635, 0.4175, 0.4207], ["O", 0.2871, 0.0319, 0.2903], ["O", 0.6444, 0.5712, 0.7004], ["O", 0.5516, 0.7465, 0.2884], ["O", 0.0231, 0.668, 0.4707], ["B", 0.3967, 0.6757, 0.829], ["O", 0.0689, 0.9052, 0.5032], ["O", 0.5292, 0.4811, 0.6249], ["Ta", 0.052, 0.4534, 0.7199], ["B", 0.0279, 0.5346, 0.3261], ["Ta", 0.6437, 0.6291, 0.4517], ["H", 0.6347, 0.794, 0.3067], ["H", 0.8475, 0.4957, 0.3423], ["H", 0.1616, 0.7234, 0.3343], ["H", 0.9999, 0.7834, 0.3204], ["H", 0.0671, 0.6179, 0.9013], ["H", 0.4754, 0.821, 0.8769], ["H", 0.0642, 0.9601, 0.8563], ["H", 0.7176, 0.9426, 0.8952]]}, "structure_after_r2scan": {"lattice_angstrom": [[11.46, 0.0, 0.0], [-5.73, 9.924, 0.0], [0.0, 0.0, 27.063]], "sites_fractional": [["Mo", 0.1588, 0.7187, 0.0549], ["Se", 0.8248, 0.3851, 0.9939], ["Se", 0.8256, 0.3853, 0.1167], ["Mo", 0.3253, 0.0518, 0.055], ["Se", 0.9917, 0.7181, 0.9938], ["Se", 0.9923, 0.7188, 0.1164], ["Mo", 0.1585, 0.2188, 0.055], ["Se", 0.8251, 0.8849, 0.9935], ["Se", 0.8255, 0.8855, 0.1162], ["Mo", 0.3257, 0.5517, 0.055], ["Se", 0.9922, 0.2188, 0.9932], ["Se", 0.9916, 0.218, 0.1164], ["Mo", 0.492, 0.8851, 0.055], ["Se", 0.1591, 0.5517, 0.9938], ["Se", 0.1587, 0.552, 0.1163], ["Mo", 0.4918, 0.3851, 0.0548], ["Se", 0.1589, 0.0521, 0.9936], ["Se", 0.1585, 0.052, 0.1164], ["Mo", 0.6584, 0.7184, 0.055], ["Se", 0.3252, 0.3852, 0.9934], ["Se", 0.3255, 0.385, 0.1164], ["Mo", 0.8256, 0.0523, 0.0548], ["Se", 0.4921, 0.7186, 0.9935], ["Se", 0.4921, 0.7185, 0.1165], ["Mo", 0.6586, 0.2188, 0.0553], ["Se", 0.3255, 0.8853, 0.9935], ["Se", 0.3253, 0.8851, 0.1164], ["Mo", 0.8253, 0.5518, 0.0551], ["Se", 0.4921, 0.2184, 0.9936], ["Se", 0.4915, 0.2187, 0.1165], ["Mo", 0.9922, 0.8852, 0.0549], ["Se", 0.6588, 0.5518, 0.9935], ["Se", 0.6583, 0.5517, 0.1164], ["Mo", 0.9918, 0.3848, 0.0551], ["Se", 0.6587, 0.0528, 0.9938], ["Se", 0.659, 0.0518, 0.1164], ["B", 0.9049, 0.6096, 0.4927], ["Ta", 0.1407, 0.8709, 0.4496], ["Ta", 0.7142, 0.5729, 0.7705], ["O", 0.9008, 0.6662, 0.7484], ["O", 0.4562, 0.7319, 0.7706], ["B", 0.2029, 0.4709, 0.2351], ["O", 0.8914, 0.1487, 0.4311], ["O", 0.5123, 0.8754, 0.4651], ["O", 0.8423, 0.3435, 0.7214], ["Ta", 0.3877, 0.3158, 0.5979], ["O", 0.9452, 0.1275, 0.3325], ["O", 0.6837, 0.8582, 0.7496], ["O", 0.8671, 0.3162, 0.8703], ["O", 0.6556, 0.9708, 0.8738], ["O", 0.9485, 0.5795, 0.3464], ["B", 0.7434, 0.2352, 0.744], ["O", 0.0131, 0.9309, 0.5888], ["O", 0.4504, 0.7138, 0.5479], ["O", 0.2881, 0.6536, 0.6236], ["O", 0.8667, 0.4821, 0.5094], ["O", 0.6657, 0.1174, 0.6393], ["O", 0.1851, 0.2978, 0.8313], ["O", 0.5902, 0.4337, 0.4776], ["O", 0.6063, 0.19, 0.7429], ["O", 0.6704, 0.3232, 0.4254], ["O", 0.2094, 0.5582, 0.4959], ["O", 0.2422, 0.9711, 0.5738], ["Ta", 0.7612, 0.143, 0.8423], ["O", 0.0685, 0.8188, 0.2983], ["B", 0.865, 0.154, 0.4795], ["O", 0.7801, 0.158, 0.7734], ["O", 0.1217, 0.8137, 0.7771], ["O", 0.2376, 0.5513, 0.7163], ["Ta", 0.0149, 0.4572, 0.4898], ["B", 0.3089, 0.9271, 0.2773], ["O", 0.3574, 0.8524, 0.2766], ["O", 0.4322, 0.8125, 0.3666], ["B", 0.9123, 0.7578, 0.8603], ["O", 0.2982, 0.213, 0.5341], ["O", 0.2903, 0.3491, 0.4682], ["Ta", 0.6154, 0.882, 0.528], ["Ta", 0.4213, 0.9162, 0.4207], ["O", 0.5933, 0.141, 0.8295], ["B", 0.3262, 0.9313, 0.6822], ["O", 0.4938, 0.6205, 0.6766], ["O", 0.2357, 0.9746, 0.6939], ["B", 0.5984, 0.3219, 0.4671], ["O", 0.8131, 0.665, 0.8397], ["O", 0.9953, 0.853, 0.4097], ["O", 0.2676, 0.5902, 0.2545], ["Ta", 0.3751, 0.6861, 0.3138], ["B", 0.1993, 0.4221, 0.8368], ["B", 0.5849, 0.7447, 0.7707], ["O", 0.145, 0.3599, 0.2151], ["Ta", 0.0494, 0.1508, 0.7925], ["O", 0.8721, 0.8993, 0.3495], ["O", 0.0877, 0.0409, 0.3115], ["O", 0.1095, 0.442, 0.8635], ["B", 0.1709, 0.1572, 0.6821], ["B", 0.7915, 0.1829, 0.6199], ["O", 0.3941, 0.0779, 0.7839], ["B", 0.2712, 0.2318, 0.4867], ["O", 0.2701, 0.011, 0.3919], ["O", 0.9189, 0.0018, 0.7512], ["O", 0.5393, 0.8795, 0.6625], ["Ta", 0.9495, 0.2673, 0.3735], ["B", 0.1301, 0.9545, 0.2988], ["B", 0.6627, 0.2176, 0.3984], ["O", 0.1886, 0.1487, 0.7332], ["O", 0.2837, 0.2363, 0.6532], ["O", 0.6034, 0.6494, 0.7921], ["B", 0.2866, 0.1307, 0.4069], ["B", 0.535, 0.142, 0.7859], ["O", 0.1241, 0.0383, 0.8151], ["O", 0.3547, 0.5317, 0.3439], ["O", 0.8726, 0.1269, 0.6173], ["O", 0.8225, 0.6603, 0.4904], ["Ta", 0.2182, 0.0011, 0.7627], ["Ta", 0.892, 0.9729, 0.6219], ["O", 0.5334, 0.2059, 0.4946], ["O", 0.9881, 0.5498, 0.8859], ["O", 0.7671, 0.2386, 0.3688], ["Ta", 0.4217, 0.0707, 0.5421], ["O", 0.4782, 0.2193, 0.5892], ["O", 0.3026, 0.5272, 0.8121], ["Ta", 0.3244, 0.4017, 0.3985], ["O", 0.3295, 0.959, 0.4815], ["O", 0.763, 0.0468, 0.5032], ["B", 0.0231, 0.6851, 0.7619], ["Ta", 0.3816, 0.7014, 0.6834], ["O", 0.3625, 0.7355, 0.8496], ["O", 0.3084, 0.4279, 0.5741], ["B", 0.5499, 0.9998, 0.6516], ["B", 0.9688, 0.0233, 0.3315], ["O", 0.8111, 0.8726, 0.6792], ["O", 0.0485, 0.5806, 0.7616], ["B", 0.5561, 0.5467, 0.6703], ["O", 0.1764, 0.6392, 0.3424], ["O", 0.6553, 0.4137, 0.7947], ["B", 0.1146, 0.9372, 0.5587], ["O", 0.0502, 0.0986, 0.6616], ["O", 0.4362, 0.014, 0.6544], ["Ta", 0.2813, 0.5697, 0.5611], ["O", 0.9151, 0.1116, 0.8396], ["O", 0.3511, 0.2542, 0.383], ["O", 0.1416, 0.3286, 0.3889], ["O", 0.3058, 0.8149, 0.7029], ["B", 0.8069, 0.9119, 0.7275], ["O", 0.7319, 0.8852, 0.5802], ["O", 0.0394, 0.4244, 0.6533], ["O", 0.6521, 0.7574, 0.4908], ["B", 0.9894, 0.4349, 0.873], ["O", 0.7594, 0.7042, 0.3975], ["B", 0.877, 0.8198, 0.3864], ["O", 0.2292, 0.1216, 0.4536], ["O", 0.2273, 0.7824, 0.4171], ["O", 0.9434, 0.2725, 0.5055], ["B", 0.9816, 0.4031, 0.6075], ["O", 0.0087, 0.4127, 0.3246], ["O", 0.0495, 0.2949, 0.7522], ["O", 0.0135, 0.8583, 0.8811], ["O", 0.5489, 0.0928, 0.4004], ["O", 0.5192, 0.9838, 0.5536], ["O", 0.4885, 0.5527, 0.423], ["O", 0.847, 0.3129, 0.6026], ["O", 0.0652, 0.4756, 0.5694], ["O", 0.9882, 0.4177, 0.424], ["O", 0.2628, 0.0102, 0.2785], ["O", 0.6388, 0.5424, 0.7051], ["O", 0.5458, 0.75, 0.2859], ["O", 0.0369, 0.6758, 0.4754], ["B", 0.3699, 0.663, 0.8114], ["O", 0.0808, 0.905, 0.5106], ["O", 0.5299, 0.4704, 0.6273], ["Ta", 0.045, 0.4387, 0.7221], ["B", 0.0412, 0.5391, 0.3371], ["Ta", 0.6586, 0.6228, 0.4559], ["H", 0.6356, 0.8065, 0.2983], ["H", 0.8593, 0.5029, 0.3504], ["H", 0.1892, 0.7002, 0.372], ["H", 0.9893, 0.7573, 0.3167], ["H", 0.0797, 0.624, 0.8877], ["H", 0.4314, 0.8295, 0.8497], ["H", 0.0655, 0.9394, 0.8584], ["H", 0.6921, 0.9243, 0.8921]]}, "definitions": "The barrier for holes is the channel's valence edge less the insulator's, and that for electrons is the insulator's conduction edge less the channel's. By our own rule, the glass's valence edge passes over one filled level for every 20 anions, which in oxides usually puts it 0.2 to 0.7 eV under the highest, and with nitrogen can put it further. Its conduction edge passes over up to as many empty levels that are spread over fewer than ten atoms.", "run_times": ["r²SCAN and HSE06 on the channel in our DFT code, 2 runs (3 to 12 atoms): 10 to 58 s each on 16 vCPUs (AMD EPYC).", "melt, quench and vibrations of the glass with PET-MAD, 6 runs (116 atoms): 1,143 to 2,749 s each on 4 vCPUs (AMD EPYC, Intel Xeon).", "r²SCAN relaxation of the glass in our DFT code, 6 runs (116 atoms): 215 to 746 s each on 16 vCPUs (AMD EPYC, Intel Xeon).", "levels of the glass in our DFT code, once with HSE06 and twice with dielectric-dependent PBE0, 6 runs (116 atoms): 225 to 488 s each on 16 vCPUs (AMD EPYC, Intel Xeon).", "melt and quench of the film with PET-MAD, 16 runs (145 atoms): 2,550 to 3,404 s each on 4 vCPUs (AMD EPYC).", "relaxation of the sheet on the film with PET-MAD and D3, 16 runs (181 atoms): 403 to 692 s each on 4 vCPUs (AMD EPYC).", "r²SCAN+rVV10 relaxation of the stack in our DFT code, 16 runs (181 atoms): 81 to 337 s each on 16 vCPUs (AMD EPYC, Intel Xeon)."]}